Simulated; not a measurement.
{"formula": "Ag3Co(CN)6", "space_group": "P-31m", "property": "elastic stiffness", "method": {"name": "r²SCAN, from the stresses under strains of about 1% with the atoms relaxed, at 0 K", "program": "dft", "known_error": "In our tests of r²SCAN on semiconductors and insulators without moments, the bulk modulus was typically 6% from the measured one (167 crystals), and the shear modulus 4%, mostly too high (57)."}, "notes": ["The constants are the independent ones, in Voigt's notation, with x along a and y in the plane of a and b.", "The first three moduli are a polycrystal's, as Hill's means of Reuss's and Voigt's bounds, and they give the sound speeds and the Debye temperature. The hydrostatic bulk modulus is a single crystal's, in the limit of zero pressure. The minimum conductivity is Cahill's estimate of what vibrations alone would carry in the same solid fully disordered, at high temperature, and isn't the crystal's.", "An elastically stable crystal can still have unstable vibrations.", "The remaining notes are on the crystal's structure and ground state.", "The gap in r²SCAN is typically 20 to 30% too narrow, by our tests."], "caution": "Some of these results are doubtful; see the notes after them.", "values": {"bulk_modulus_GPa": 25.2, "shear_modulus_GPa": 10.0, "young_modulus_GPa": 26.6, "poisson_ratio": 0.32, "elastically_stable": true, "elastic_constants_GPa": {"C11": 24.8, "C12": 11.4, "C13": 43.3, "C33": 133, "C44": 23.1, "C15": -9.9}, "density_g_per_cm3": 3.14, "hydrostatic_bulk_modulus_GPa": 8.2, "bulk_modulus_bounds_GPa": [8.2, 42.1], "shear_modulus_bounds_GPa": [3.8, 16.2], "universal_anisotropy_index": 20, "bulk_over_shear_modulus": 2.51, "young_moduli_along_x_y_z_GPa": [6.1, 6.1, 29.6], "linear_compressibilities_along_x_y_z_per_TPa": [83.9, 83.9, -47.0], "longitudinal_sound_speed_km_per_s": 3.5, "transverse_sound_speed_km_per_s": 1.79, "mean_sound_speed_km_per_s": 2.0, "debye_temperature_K": 228, "minimum_lattice_thermal_conductivity_W_per_m_K": 0.58}, "measured": ["Measured: bulk modulus 6.5 GPa (295 K, high-pressure neutron powder diffraction).", "Measured: bulk modulus 6.5 GPa."], "structure": {"cell": {"a": 6.658, "c": 7.411}, "sites": [["Ag", "3f", 0.5, 0, 0], ["Co", "1b", 0, 0, 0.5], ["C", "6k", 0.2218, 0, 0.3462], ["N", "6k", 0.3455, 0, 0.2366]], "relaxed_in": "r²SCAN", "starting_structure": "a calculated one from the Materials Project"}, "ground_state": {"method": "r²SCAN", "program": "dft", "energy_above_hull_meV_per_atom": 370, "magnetic_order": "none"}, "notes_on_the_results": {"notes": ["The crystal is so anisotropic that its polycrystal's moduli are only a rough guide.", "The remaining notes are on the crystal's structure and ground state.", "The crystal's relaxation moved far from the starting structure."]}, "run_times": {"this_property": ["r²SCAN relaxation in a fixed cell for the elastic constants, 5 runs (16 atoms, 81 k-points): from 6 s (1 step) to 30 s (5 steps) on 16 vCPUs (AMD EPYC), summing to 81 s."]}}